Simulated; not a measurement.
{"step": "SiCl2OH* → SiClOH* + Cl*", "face": "CsCl-type RuSi(110)", "about": "Part of a network of reactions for the thermal atomic layer deposition of RuSi on itself. The slab was cut from the crystal at rev-vdW-DF2's lattice (a = 2.931 Å), and is 6.3 Å thick, with its lowest 50% of atoms held and Ru and Si outermost. In rev-vdW-DF2 it had the lowest surface energy of 8 endings of 5 low-index faces that aren't polar, each in its smallest cell, at chemical potentials midway between those of the film's equilibria with its two neighbouring solids. In rev-vdW-DF2's tests of this slab with Cl, CO and an adatom, a finer k-mesh than the energies' moved an energy of adsorption by up to 0.03 eV (1.5%), a wider cell (where the site was the same) by 0.02 eV (1.1%), and more held layers by 0.04 eV (2.2%), where the percentages are of those energies' mean size. The film is taken to be this form of the crystal, though it may grow in another, or be amorphous.", "method": "Plane-wave PAW DFT in our DFT code. rev-vdW-DF2 made the structures and vibrations, from starts that learned potentials proposed, and r²SCAN+rVV10, optB88-vdW and RPBE are single points on those structures. optB88-vdW is close kin to rev-vdW-DF2, so their agreement shows little, and RPBE has no dispersion, so it binds large fragments too weakly. A star marks what is adsorbed. Each fragment is alone in its cell on a clean face, where a film that grows is crowded and rough. Energies are electronic, with no zero-point energy unless they say so. The slab is Ru32Si32, with its lowest 32 atoms held, in a cell of 0.97 nm² by 25 Å, with a dipole correction. Its k-mesh is 2×2 shifted for structures and 3×3 for energies, which are extrapolated from a Gaussian smearing of 0.2 eV. Each energy had a search for lower electronic states. rev-vdW-DF2's also tested for a magnet, and the other methods have spin only where it found one. Wavenumbers are with the slab held still, so by the reduced mass the stretch of a bond to one of its atoms is too low, by up to about half where that atom is much the lighter. Reactants and products are each at their lowest found, and apart, from runs that aren't among those timed here. Atoms count as bonded within 1.22 times the sum of their covalent radii plus 0.1 Å, and hollows of different stacking aren't told apart.", "search": "The learned potential PET-MAD began 18 scans and 40 guesses with the bonds half made, and refined the lowest, which it also tried at 24 other places. Another learned potential climbed from 32 copies of the lowest tops. DFT tried 5 of the lowest paths, and a lower one may exist. Moves between sites and conformers are taken to be faster than the step. One calculator jumped between all these structures, which is the likely cause of any warning on its trajectory's energy.", "known_errors": ["Against 15 barriers of small molecules on Ru, Rh, Ir and NiAl, derived from measurements (three are those of functionals that match molecular beams, one of them RPBE), the mean absolute error was 0.41 eV (46% of the mean size) in rev-vdW-DF2, 0.50 (55%) in r²SCAN+rVV10, 0.35 (39%) in optB88-vdW and 0.16 (18%) in RPBE. On average rev-vdW-DF2 put the 7 from the gas 0.56 eV (77%) too low, the 5 splittings on the surface 0.29 eV (31%) too low and the 3 recombinations 0.28 eV (22%) too high. In rev-vdW-DF2, 29 differences between them of over 0.2 eV (0.87 on average) were 58% off, and 86% had the right sign. So rev-vdW-DF2 missed our pass mark (0.2 eV and 25%, with differences under 50% off and 85% right in sign). RPBE met it. Trends between faces are barely tested. No measured case had a halogen, a precursor or a large ligand, or was on Mo or a silicide.", "A random 162 steps were searched again on PET-MAD alone, about three times as hard and from another seed. In rev-vdW-DF2 its top was over 0.1 eV lower (about 14% of a typical barrier) in 24, and that much higher in 11. Only 10 of the lower ones were converged saddles that lead to the products, and those were at most 0.5 eV lower.", "As a test of the program alone, VASP made r²SCAN+rVV10 single points on the same structures for 1099 steps of smaller fragments without spin. Its barriers differed from our DFT code's by a mean 0.004 eV (0.6% of their mean size), and by at most 0.03."], "outcome": "The top is a saddle that was converged on DFT's forces, with a negative curvature along its mode. DFT relaxations from its two sides gave the structures before and after it. Those could stop at 0.05 eV/Å, so either may be a shelf and no true minimum.", "top_above_the_reactants_eV": {"rev-vdW-DF2": 0.63, "r²SCAN+rVV10": 0.71, "optB88-vdW": 0.65, "RPBE": 0.67, "range": "0.08 eV, 12% of their mean size (0.08 eV without RPBE)"}, "reaction_energy_eV": {"rev-vdW-DF2": 0.41, "r²SCAN+rVV10": 0.5, "optB88-vdW": 0.48, "RPBE": 0.47, "range": "0.09 eV, 19% of their mean size (0.09 eV without RPBE)", "signs": "agree"}, "rates": {"about": "By transition-state theory, at kT/h over the highest in free energy of the top and the two sides, with no tunnelling, diffusion or count of equivalent paths. Where two fragments meet, a constant is per site, and is to be multiplied by both coverages. The adsorbate's atoms vibrate harmonically on a rigid slab, with imaginary modes and those under 50 cm⁻¹ raised to that, which understates the entropy of what is loosely bound.", "°C": [200, 300, 400], "forward": {"rev-vdW-DF2_zero_point_change_to_the_top_eV": -0.02, "rev-vdW-DF2_prefactor_over_the_top_at_300_°C_per_s": "1.4e+13", "log10_rate_constant_per_s": {"rev-vdW-DF2": [6.5, 7.7, 8.5], "r²SCAN+rVV10": [5.7, 7.0, 8.0], "optB88-vdW": [6.4, 7.6, 8.4], "RPBE": [6.1, 7.4, 8.2], "range": [0.8, 0.7, 0.5], "range_without_RPBE": [0.8, 0.7, 0.5]}}, "backward": {"rev-vdW-DF2_zero_point_change_to_the_top_eV": 0.0, "rev-vdW-DF2_prefactor_over_the_top_at_300_°C_per_s": "2.9e+12", "log10_rate_constant_per_s": {"rev-vdW-DF2": [10.1, 10.5, 10.8], "r²SCAN+rVV10": [10.2, 10.6, 10.9], "optB88-vdW": [10.6, 10.9, 11.2], "RPBE": [10.2, 10.6, 10.9], "range": [0.5, 0.4, 0.4], "range_without_RPBE": [0.5, 0.4, 0.4]}}}, "in_rev-vdW-DF2": {"apart": {"SiCl2OH*": "Si to 1 Ru; Cl to 1 Ru", "Cl*": "Cl to 2 Ru", "SiClOH*": "Si to 2 Ru and 2 Si"}, "along_the_path": {"before": {"eV_against_the_top_on_the_structures_mesh": -0.65, "parting_Si3–Cl5_Å": 2.25, "bonded": "Si to 1 Ru; Cl to 1 Ru"}, "top": {"eV_against_the_top_on_the_structures_mesh": 0.0, "parting_Si3–Cl5_Å": 3.48, "bonded": "Si to 1 Ru; Cl to 1 Ru"}, "after": {"eV_against_the_top_on_the_structures_mesh": -0.11, "parting_Si3–Cl5_Å": 3.37, "bonded": "Si to 2 Ru; Cl to 2 Ru"}}, "at_the_top": {"bonds_to_the_slab_Å": {"Si3–Ru(s)": [2.27], "Cl5–Ru(s)": [2.5]}, "own_bonds_Å": {"O1–H2": 0.97, "O1–Si3": 1.64, "Si3–Cl4": 2.07}, "bader_charge_e": -0.2, "bader_charges_e": {"O1": -1.37, "H2": 0.59, "Si3": 1.86, "Cl4": -0.74, "Cl5": -0.54}, "work_function_eV": {"clean": 5.14, "with_it": 4.88}, "d_band_centre_of_the_bonded_atoms_when_clean_eV": -1.33, "largest_move_of_a_slab_atom_Å": 0.14, "wavenumbers_cm-1": "54i 30 38 42 61 130 192 194 220 303 394 520 800 904 3689", "structure_Å": "O1 0.00 0.00 3.13; H2 0.11 0.37 4.02; Si3 -1.23 0.54 2.20; Cl4 -2.43 1.64 3.49; Cl5 0.78 3.38 2.20; Ru(s) -1.54 0.13 0.00; Ru(s) 0.19 2.57 -0.09"}}, "run_times": ["a search for a fragment's poses with the learned potential PET-MAD (69 atoms): 318 s on 16 vCPUs (AMD EPYC).", "a search for a step's saddles with the learned potential PET-MAD (69 atoms): 861 s on 16 vCPUs (AMD EPYC).", "rev-vdW-DF2 search for a saddle and its ends in our DFT code, with the learned potential PET-MAD choosing the steps, 2 runs (69 atoms): 468 to 1,158 s each on 16 vCPUs (AMD EPYC).", "rev-vdW-DF2 relaxation of a slab in our DFT code (64 atoms): 22 s on 16 vCPUs (AMD EPYC).", "rev-vdW-DF2 single point on a slab in our DFT code, with a search for lower electronic states, 3 runs (64 to 69 atoms): 13 to 246 s each on 16 vCPUs (AMD EPYC).", "r²SCAN+rVV10 single point on a slab in our DFT code, with a search for lower electronic states, 2 runs (64 to 69 atoms): 79 to 148 s each on 16 vCPUs (AMD EPYC).", "optB88-vdW single point on a slab in our DFT code, with a search for lower electronic states, 2 runs (64 to 69 atoms): 22 to 58 s each on 16 vCPUs (AMD EPYC).", "RPBE single point on a slab in our DFT code, with a search for lower electronic states, 2 runs (64 to 69 atoms): 19 to 41 s each on 16 vCPUs (AMD EPYC).", "searches for saddles and their ends with a learned potential, and not DFT (69 atoms): 35 s on one shared H100.", "rev-vdW-DF2 force constants of an adsorbate by finite differences in our DFT code (69 atoms): 473 s on 16 vCPUs (AMD EPYC)."]}